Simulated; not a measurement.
{"formula": "OsAs2", "space_group": "Pnnm", "property": "an insulator's gap by self-consistent GW, with excitons in the screening", "method": {"name": "QSGW with the vertex, starting from the crystal as relaxed in r²SCAN", "program": "VASP 6.6.1; our DFT code", "as_run": ["QSGW with the vertex, by VASP on top of our DFT code's G₀W₀, on the structure that r²SCAN relaxed in our DFT code, without spin–orbit coupling or phonons. Starting from HSE06, the levels and orbitals are iterated in both G and the screening, first plainly and then with the attraction between electrons and holes in the screening."], "by_quantity": ["band gap, least direct gap: QSGW with the vertex"], "in_general": "Quasiparticle self-consistent GW, with a vertex that adds the attraction between electrons and holes to its screening, and so removes most of plain QSGW's excess. A like method missed measured gaps by 0.3 eV on average over 101 crystals (Großmann and colleagues, 2025). Spin–orbit coupling and phonons, which both narrow gaps, are left out. Our DFT code calculates the first step and VASP the further cycles. Our own scripts extrapolate the first step in plane waves and k-points, add the cycles' change, corrected for their coarse mesh, and interpolate onto denser bands."}, "notes": ["QSGW with the vertex, by VASP on top of our DFT code's G₀W₀, on the structure that r²SCAN relaxed in our DFT code, without spin–orbit coupling or phonons. Starting from HSE06, the levels and orbitals are iterated in both G and the screening, first plainly and then with the attraction between electrons and holes in the screening.", "The attraction between electrons and holes makes the electrons screen more strongly, and that is what narrows the gap."], "values": {"band_gap_by_QSGW_with_the_vertex_in_eV": 1.04, "least_direct_gap_by_QSGW_with_the_vertex_in_eV": 1.31}, "structure": {"cell": {"a": 5.42, "b": 6.208, "c": 3.041}, "sites": [["Os", "2a", 0, 0, 0], ["As", "4g", 0.171, 0.3664, 0]], "relaxed_in": "r²SCAN", "starting_structure": "a measured one from the Crystallography Open Database"}, "notes_on_the_results": {"notes": ["Band gap by QSGW with the vertex: 1.04 eV, indirect, from a point near k = (0, 0.37, 0.19) to a point near k = (0, 0, 0.21). The least direct gap is 1.31 eV, at a point near k = (0.01, 0.25, 0.22). Here k is in the reciprocal axes of the conventional cell.", "Between the two edge states HSE06 gives a gap of 1.26 eV, one step of GW from it gives 1.10, QSGW gives 1.14 and QSGW with the vertex gives 1.04.", "Spin–orbit coupling narrows r²SCAN's gap by 0.03 eV, which isn't included."], "on_the_method": {"caveats": ["The vertex's step is from 16 k-points, with 18 filled bands and 34 empty ones. The numerical error is about ±0.22 eV, its largest part from the wide broadening with which the cycles were run."], "uncertainty_of_the_calculation": {"band gap": "0.22 eV"}}}, "run_times": {"this_calculation": ["Our DFT code, G₀W₀@HSE06 quasiparticle energies with their ground state (6 atoms, 64 k-points, 278 bands, 100 eV screening cutoff): 37 s on 4 vCPUs (AMD EPYC).", "Our DFT code, G₀W₀@HSE06 quasiparticle energies with their ground state (6 atoms, 128 k-points, 278 bands, 100 eV screening cutoff): 37 s on 16 vCPUs (Intel Xeon).", "Our DFT code, G₀W₀@r²SCAN quasiparticle energies with their ground state, 3 runs (6 atoms, 6 k-points): from 4 s (278 bands, 100 eV screening cutoff) to 13 s (1,020 bands, 260 eV screening cutoff) on 4 vCPUs (AMD EPYC), summing to 24 s.", "Our DFT code, G₀W₀@r²SCAN quasiparticle energies with their ground state (6 atoms, 6 k-points, 1,905 bands, 400 eV screening cutoff): 35 s on 16 vCPUs (Intel Xeon).", "Our DFT code, r²SCAN single point with band energies, 2 runs (6 atoms, 224 k-points): 4 s (bands at 5 k-points) and 5 s (bands at 33 k-points) on 4 vCPUs (AMD EPYC).", "Our DFT code, r²SCAN+SOC single point with band energies (6 atoms, 144 k-points, with a search for the band edges over many further k-points): 5 s on 16 vCPUs (AMD EPYC)."]}}